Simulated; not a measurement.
{"film": "amorphous In–Ga oxide (In:Ga = 1:5)", "defect": "an oxygen vacancy", "series": "Oxygen vacancies in amorphous In–Ga oxide (In:Ga = 1:5), from site to site", "method": "Plane-wave PAW DFT in our DFT code, at the one k-point (¼, ¼, ¼) and at the film's own fixed lattice. r²SCAN found the structures, with the middle of a smooth cutoff at 330 eV in the searches and then at 540 eV. HSE06, DD-PBE0 and HISS are single points at those structures, at 510 eV. DD-PBE0 has 1/ε∞ = 0.298 of exact exchange, by the film's calculated ε∞, and HISS is a double range-separated hybrid. An even number of electrons was relaxed without spin, and then tested for a lower magnetic state in r²SCAN, but in the hybrids only at saddles with a narrow gap. \"HSE06, relaxed\" is no single point, but has each structure converged again in HSE06. At each charge DFT relaxed starting structures about the site, and for a full shell that stayed there a learned potential proposed more. The lowest form at the site was taken, which needn't be the lowest in the cell. Where hops were searched, it then settled, step by step, into any lower minimum that it reaches with its electrons kept, either over less than 0.2 eV or, if that minimum is no hop away, by a way no higher than its lowest hop. Values are for the settled form unless they say otherwise. A vacancy lies at that O site of the perfect film which is left over when all O are matched to those by the least movement, so it can move while trapped electrons stay on some of the same metals. An ionised one often settles at another site, and its main level then includes that move. Annealing, which wasn't done, would let an ionised one find lower sites and the glass close up further about it, and so raise its levels. A formation energy has the Fermi level at the conduction edge, counts O from ½O₂ and H from ½H₂ at rest, and has Kumagai and Oba's correction for a charge's images. A level (q/q′) is the Fermi level at which those charges tie. Levels are counted from the same method's conduction edge in the perfect cell, with its atoms at rest, so a negative one is in the gap and a positive one in the band. That edge is at Γ, from a 2×2×2 mesh. Electrons that spread over more than a quarter of the atoms are the band's, and give no value. Atoms' shares and charges, lengths and harmonic wavenumbers are r²SCAN's. A free energy adds the ideal gas and three modes for each atom that comes or goes, and no other change in the film's vibrations or edges. To see whether the glass itself had relaxed, each full shell's form was undone, with any missing O put back in the best of up to 25 holes. A form one hop away wasn't, and may include such a gain. It's the end of one of the lowest few hops, and others may end lower. In, Ga and Zn count as bonded to O within 2.65, 2.35 and 2.5 Å, and to H within 2.45, 2.2 and 2.25. A bond to O is broken or made if it passes that by 0.15 Å on both sides. Coordinates are in Å from the O, the vacant site, the H or the middle of two H.", "film's_making": "The film is modelled by 8 cubic, periodic and stoichiometric cells of 180 atoms, with no surface and no hydrogen of their own. A learned potential cooled each from a melt, at 10 K/ps from 1,900 to 700 K, at no pressure. r²SCAN relaxed the cells to zero pressure, though a cube keeps a shear stress of about 1 GPa, and aged them: it put a vacancy (neutral, and +2) or a proton at each O, or a hydride beside each metal atom, relaxed, undid that and relaxed again, and kept any form that was over 0.04 eV lower with no O–O or metal–metal bond. A wider search can still find lower ones. A sputtered or ALD film isn't made so, and its structure may differ.", "known_errors": "At 34 sites r²SCAN's search was repeated with twice the effort and another seed. Of their 60 forms, 49 kept their energy within 0.05 eV. Seven came out lower, by up to 0.4 eV (about 30% of r²SCAN's gap), and four higher, by up to 0.75. Forms in five compositions were relaxed again in cells eight times as large, in r²SCAN at the lower cutoff and with no new search. Some bare vacancies then gave their electrons to the band, and fell by 0.4 to 1.5 eV (30% of r²SCAN's gap or more), so the small cell can hold forms that a film wouldn't. They were all three neutral ones whose filled level lay within 0.3 eV of the conduction edge, three of 13 from there to 0.7, and seven of nine at +1 within 0.6, but none of 13 deeper forms. With electrons kept at the defect, 39 levels moved by 0.05 eV (root mean square; 4% of that gap), and 81 formation energies by 0.06, but 20 others, in which more than five atoms move over 0.5 Å, by 0.18 (15%). At the same structures, 16 r²SCAN levels differed in VASP by 0.04 eV, and 40 formation energies by 0.07 (root mean squares; 3 and 5% of the gap). From each method's conduction edge, 29 levels lay on average 0.57 eV higher in r²SCAN than in the RPA with G₀W₀'s edge, and 0.40 higher in HSE06 (19 and 14% of G₀W₀'s gap). DD-PBE0's and HISS's differed from the RPA's by 2 and 5% of it (root mean squares), though their gaps are 17% wider. Where the ionised vacancy barely stays at its site, how far it settles depends on the search. ", "lab_check": "We found no measured thermodynamic level or formation energy of this defect in an amorphous film, so those and their trends with composition are unchecked. In crystalline ZnO, each method makes the vacancy deep, with no stable +1 charge, as is observed. Its filled level's depth there was 32% (1.0 eV) less than its absorption peak's energy in HSE06, which misses our bar of 0.8 eV, and 9 to 11% less in DD-PBE0 and HISS. With no bar set, 53 neutral vacancies' filled levels in amorphous InGaZnO₄ were compared with the mean optical depths of states in two sorts of transistor, which were put down to vacancies only by comparison with DFT. On average HSE06's were 17 and 31% too shallow, DD-PBE0's 36 and 13% too deep, and HISS's within 15%. HSE06's gap of amorphous InGaZnO₄ is 21% under measured ones, and DD-PBE0's and HISS's are 8 to 9% over.", "cell": {"atoms": "In12 Ga60 O108", "side_Å": 12.96, "film's_density_g/cm³": 5.5}, "site": "cell 5, site 147 (Ga3), an O that was chosen at random, apart from its cell's others", "that_O_in_the_perfect_film": {"its_metals_(and_how_many_O_each_has)": "Ga at 1.85 Å (4 O), Ga at 1.90 Å (5 O), Ga at 1.91 Å (5 O)", "Bader_charge_e": -1.32, "electron's_potential_energy_over_the_mean_at_O_eV": -0.59, "atoms_within_3.5_Å_xyz": "O 0.00 0.00 0.00; Ga -1.01 -1.36 -0.75; Ga -0.53 1.81 -0.25; Ga 1.11 -0.53 1.45; O 1.93 -1.97 0.48; O -1.78 1.98 1.10; O 0.88 0.95 2.59; O 0.70 -0.55 -2.78; O -2.03 -0.57 -2.03; O -0.05 -1.62 2.53; O 0.89 2.22 -1.92; Ga 1.94 0.77 -2.26; O 0.78 2.93 0.56; O -0.23 -2.86 -1.49; O -1.55 2.39 -1.68; O -2.19 -2.56 0.08; O 3.24 0.13 -1.11"}, "cell's_gap_eV": {"r²SCAN": 2.15, "HSE06": 3.26, "DD-PBE0": 4.45, "HISS": 4.27, "HSE06, relaxed": 3.32}, "calculated_static_permittivity_in_the_correction": 11.8, "charges": [{"charge": "+2", "starting_structures": "30, of which 12 went to another place or bonding", "has_settled_at_another_O_site": {"its_metals_(and_how_many_O_each_has)": "Ga at 1.85 Å (5 O), Ga at 1.87 Å (4 O), Ga at 1.98 Å (5 O)", "Bader_charge_e": -1.33, "electron's_potential_energy_over_the_mean_at_O_eV": 0.51}, "from_the_chosen_site_Å": 2.88, "film's_change": {"furthest_move": "O by 2.68 Å", "move_over_0.5_Å": "2 O", "bonds_broken": "3 Ga–O", "bonds_made": "3 Ga–O"}, "atoms_within_3.5_Å_xyz": "O -0.79 1.05 1.06; Ga 0.80 0.20 2.00; Ga 1.55 -0.19 -1.62; Ga -2.22 0.05 0.41; O -2.01 -1.61 -0.40; O 1.58 -1.91 -0.98; O 0.24 0.54 -2.64; O 2.47 1.02 -0.54; O -0.20 -1.16 2.66; O 2.41 -0.89 1.41; O -2.94 1.05 -0.98; Ga -1.18 2.91 1.23; O 2.01 1.51 2.25; In -1.70 1.12 -2.75", "formation_energy_eV": {"r²SCAN": 3.76, "HSE06": 4.08, "DD-PBE0": 5.16, "HISS": 5.19, "HSE06, relaxed": 4.17}, "of_which_the_images'_correction_in_r²SCAN_eV": 0.47, "a_lower_form_one_hop_away": {"hop": "the vacancy moves", "barrier_in_r²SCAN_eV": 0.54, "formation_energy_eV": {"r²SCAN": 3.42, "HSE06": 3.67, "DD-PBE0": 4.72, "HISS": 4.71, "HSE06, relaxed": 3.75}}, "formation_energy_at_the_chosen_site,_before_it_settles_eV": {"r²SCAN": 4.62, "HSE06": 4.94, "DD-PBE0": 6.04, "HISS": 6.15, "HSE06, relaxed": 5.05}}, {"charge": "+1", "starting_structures": "5, of which 2 gave electrons to the conduction band", "trapped_electrons": {"of_the_highest_filled_level": "Ga with 3 O has 28% (and gains 0.49 e), Ga with 4 O has 10% (and gains 0.23 e)", "closest_of_those_metals": "Ga–Ga at 2.71 Å, against 3.17 in the perfect film"}, "film's_change": {"furthest_move": "O by 1.39 Å", "move_over_0.5_Å": "3 O and 2 Ga", "bonds_broken": "2 Ga–O", "bonds_made": "2 Ga–O"}, "trapped_electrons'_Kohn–Sham_level_eV": {"r²SCAN": -1.07, "HSE06": -1.73, "DD-PBE0": -2.81, "HISS": -2.42, "HSE06, relaxed": -1.73}, "formation_energy_eV": {"r²SCAN": 5.57, "HSE06": 5.72, "DD-PBE0": 6.32, "HISS": 6.58, "HSE06, relaxed": 5.76}, "of_which_the_images'_correction_in_r²SCAN_eV": 0.1}, {"charge": "0", "starting_structures": "34, of which 8 gave electrons to the conduction band", "trapped_electrons": {"of_the_highest_filled_level": "Ga with 3 O has 17% (and gains 0.61 e), Ga with 3 O has 16% (and gains 0.66 e)", "closest_of_those_metals": "Ga–Ga at 2.47 Å, against 3.17 in the perfect film"}, "film's_change": {"furthest_move": "Ga by 0.60 Å", "move_over_0.5_Å": "1 Ga", "bonds_broken": "1 Ga–O"}, "atoms_within_3.5_Å_xyz": "Ga 0.60 -0.62 1.16; Ga -0.99 -1.28 -0.61; Ga -0.47 2.00 -0.35; O -1.63 1.74 1.03; O 0.91 0.78 2.37; O 1.93 -1.91 0.57; O -1.99 -0.54 -1.96; O 0.72 -0.57 -2.72; O 0.80 2.08 -1.89; O -0.10 -1.67 2.59; Ga 1.98 0.75 -2.30; O 0.84 2.97 0.57; O -0.26 -2.83 -1.43; O 3.23 0.19 -1.04; O -2.26 -2.54 0.06; O -1.57 2.59 -1.69", "trapped_electrons'_Kohn–Sham_level_eV": {"r²SCAN": -1.95, "HSE06": -2.75, "DD-PBE0": -3.84, "HISS": -3.5, "HSE06, relaxed": -2.75}, "formation_energy_eV": {"r²SCAN": 4.56, "HSE06": 4.4, "DD-PBE0": 4.5, "HISS": 4.8, "HSE06, relaxed": 4.4}, "a_lower_form_one_hop_away": {"hop": "the vacancy moves", "barrier_in_r²SCAN_eV": 1.27, "formation_energy_eV": {"r²SCAN": 4.07, "HSE06": 3.91, "DD-PBE0": 4.01, "HISS": 4.34, "HSE06, relaxed": 3.91}}}], "level_(+2/0)_from_the_conduction_edge_eV": {"r²SCAN": 0.4, "HSE06": 0.16, "DD-PBE0": -0.33, "HISS": -0.2, "HSE06, relaxed": 0.11}, "that_level_with_the_lower_forms_one_hop_away_eV": {"r²SCAN": 0.33, "HSE06": 0.12, "DD-PBE0": -0.36, "HISS": -0.18, "HSE06, relaxed": 0.08}, "stable_charge_at_the_conduction_edge,_before_any_hop": {"r²SCAN": "+2", "HSE06": "+2", "DD-PBE0": "0", "HISS": "0", "HSE06, relaxed": "+2"}, "those_methods_agree_on_it": false, "levels_with_every_charge_at_the_chosen_site_eV": {"(+2/0)": {"r²SCAN": -0.03, "HSE06": -0.27, "DD-PBE0": -0.77, "HISS": -0.67, "HSE06, relaxed": -0.32}, "(+2/+1)": {"r²SCAN": 0.95, "HSE06": 0.78, "DD-PBE0": 0.28, "HISS": 0.43, "HSE06, relaxed": 0.71}, "(+1/0)": {"r²SCAN": -1.01, "HSE06": -1.32, "DD-PBE0": -1.82, "HISS": -1.77, "HSE06, relaxed": -1.36}}, "correlation_energy_U_there,_the_second_electron's_level_less_the_first's_eV": {"r²SCAN": -1.96, "HSE06": -2.09, "DD-PBE0": -2.11, "HISS": -2.2, "HSE06, relaxed": -2.07}, "note_on_the_runs": "A run of rough relaxations has up to four, with the time of all and the steps of the longest.", "run_times": ["rough r²SCAN relaxations of a search, in our DFT code, 20 runs (179 to 180 atoms): 43 to 394 s each on 8 vCPUs (AMD EPYC).", "relaxations with a learned potential, and not DFT, 2 runs (179 atoms): 3 to 7 s each on one shared H100.", "rough r²SCAN relaxations of a search, in our DFT code, 12 runs (179 to 180 atoms): 119 to 4,883 s each on 4 vCPUs (AMD EPYC, Intel Xeon).", "r²SCAN relaxation and single point, in our DFT code, 5 runs (179 to 180 atoms): 157 to 1,359 s each on 8 vCPUs (AMD EPYC, Intel Xeon).", "single points in HSE06, DD-PBE0, HISS, with the search for lower states, in our DFT code, 5 runs (179 to 180 atoms): 40 to 165 s each on one H100.", "HSE06 relaxation and single point, in our DFT code, 5 runs (179 to 180 atoms): 22 to 73 s each on one H100.", "the molecule O₂ in each method, in our DFT code (2 atoms): 52 s on one H200.", "r²SCAN force constants by finite differences, in our DFT code (180 atoms): 602 s on 8 vCPUs (Intel Xeon).", "single points in r²SCAN, HSE06, DD-PBE0, HISS, with the search for lower states, in our DFT code (180 atoms): 133 s on one H100.", "single points in HSE06, with the search for lower states, in our DFT code (180 atoms): 40 s on one H100."]}